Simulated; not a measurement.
{"formula": "SrCuScS3", "space_group": "Cmcm", "property": "phonon spectrum", "method": {"name": "harmonic phonons by finite displacements in r²SCAN", "program": "The DFT code for the forces and phonopy 4.13 for the interpolation, with our own scripts for the force constants and sums", "known_error": "In our tests of r²SCAN on insulators without moments, the highest optical frequency at Γ, without any longitudinal shift, was typically 1.3% from the measured one (91 crystals) and the entropy at 298 K 1.2% (62), with nine in ten within about 6 and 4%, but one soft polar mode was 30% too low."}, "notes": ["The force constants are from frozen waves at 6 distinct wavevectors, on a superlattice that is at least 7 Å across.", "The LO–TO splitting is from Born charges and ε∞ found by perturbation theory with r²SCAN.", "The optical frequencies at Γ are without the shift of the longitudinal modes.", "On a superlattice under 10 Å across the displacements may be off by 5% or more, since it has few of the long waves on which they rest.", "The sums over the modes are given whether or not the crystal survives to each temperature, and leave out anharmonicity and thermal expansion.", "An instability between the calculated wavevectors could be missed, as could a weak one to a uniform strain.", "The Debye temperature is that of a Debye spectrum with the same mean frequency, and can lie far from the usual one, which rests on the sound waves.", "The dispersion's lines are in the reciprocal axes of the conventional cell, and run from Γ up to the wave that doubles the primitive cell. A point with * is interpolated, which is least sure for the lowest branches, and can make a real mode imaginary. At ζ = 0 the longitudinal modes have their shift for that direction. On a superlattice under 10 Å across, a low mode with * can be off by half or more, as one was in our test of HfVGe.", "Wavevectors q are in the reciprocal axes of the conventional cell. After ≡ comes the shortest equivalent one.", "The remaining notes are on the crystal's structure and ground state.", "r²SCAN puts Cu's and Ag's filled d levels too high, so such a compound's gap is typically 0.6 to 1.1 eV too narrow, and can close."], "values": {"has_imaginary_modes": false, "highest_frequency_cm-1": 345, "optical_frequencies_at_gamma_cm-1": [69, 75, 80, 92, 100, 104, 108, 115, 119, 128, 131, 138, 142, 155, 192, 198, 200, 204, 218, 229, 232, 252, 264, 270, 277, 281, 284, 287, 292, 293, 304, 316, 318], "highest_longitudinal_frequency_at_gamma_cm-1": 345, "frequencies_at_zone_boundary_cm-1": {"q = (1, 0, 0) ≡ (0, 1, 0)": [26, 68, 71, 71, 83, 86, 92, 94, 101, 106, 109, 111, 114, 141, 142, 146, 152, 194, 196, 198, 200, 225, 227, 234, 249, 268, 268, 278, 278, 282, 283, 301, 310, 314, 317, 339], "q = (0, 0, 1/2)": [35, 35, 51, 51, 78, 78, 101, 101, 105, 105, 115, 115, 130, 130, 151, 151, 172, 172, 195, 195, 202, 202, 244, 244, 263, 263, 279, 279, 284, 284, 296, 296, 309, 309, 335, 335], "q = (1, 0, 1/2) ≡ (0, 1, 1/2)": [59, 59, 79, 79, 90, 90, 92, 92, 100, 100, 112, 112, 117, 117, 146, 146, 180, 180, 196, 196, 199, 199, 242, 242, 256, 256, 271, 271, 280, 280, 303, 303, 316, 316, 328, 328], "q = (1/2, 1/2, 0)": [62, 64, 91, 95, 104, 107, 108, 109, 114, 119, 132, 141, 149, 149, 156, 203, 206, 208, 218, 223, 223, 225, 233, 239, 252, 252, 272, 274, 278, 282, 288, 288, 289, 296, 320, 324], "q = (1/2, 1/2, 1/2)": [63, 63, 93, 93, 106, 106, 110, 110, 115, 115, 142, 142, 151, 151, 185, 185, 204, 204, 215, 215, 223, 223, 237, 237, 256, 256, 276, 276, 278, 278, 287, 287, 296, 296, 322, 322]}, "dispersion_cm-1": {"(ζ, 0, 0)": {"ζ = 0": [0, 0, 0, 69, 75, 80, 92, 100, 104, 108, 115, 119, 128, 131, 138, 142, 155, 192, 200, 204, 218, 229, 232, 252, 264, 270, 272, 277, 284, 287, 292, 293, 304, 316, 318, 330], "ζ = 1/2*": [62, 64, 94, 95, 102, 104, 108, 110, 114, 120, 132, 142, 148, 149, 155, 203, 206, 209, 217, 223, 225, 225, 234, 239, 250, 252, 272, 274, 279, 283, 284, 286, 292, 297, 320, 324], "ζ = 1": [26, 68, 71, 71, 83, 86, 92, 94, 101, 106, 109, 111, 114, 141, 142, 146, 152, 194, 196, 198, 200, 225, 227, 234, 249, 268, 268, 278, 278, 282, 283, 301, 310, 314, 317, 339]}, "(0, ζ, 0)": {"ζ = 0": [0, 0, 0, 69, 75, 80, 92, 100, 104, 108, 115, 119, 131, 134, 138, 142, 186, 192, 198, 200, 204, 218, 229, 232, 252, 264, 270, 277, 281, 284, 289, 293, 304, 316, 317, 341], "ζ = 1/2*": [22, 44, 64, 70, 78, 78, 82, 97, 105, 107, 113, 117, 118, 135, 141, 147, 173, 192, 198, 198, 202, 222, 228, 233, 251, 265, 271, 275, 278, 281, 288, 301, 307, 314, 317, 340], "ζ = 1": [26, 68, 71, 71, 83, 86, 92, 94, 101, 106, 109, 111, 114, 141, 142, 146, 152, 194, 196, 198, 200, 225, 227, 234, 249, 268, 268, 278, 278, 282, 283, 301, 310, 314, 317, 339]}, "(0, 0, ζ)": {"ζ = 0": [0, 0, 0, 74, 75, 80, 92, 100, 104, 108, 115, 119, 128, 131, 142, 149, 155, 192, 198, 200, 204, 218, 229, 252, 264, 270, 277, 281, 284, 287, 290, 292, 304, 316, 318, 345], "ζ = 1/4*": [16, 27, 42, 63, 68, 89, 91, 100, 103, 111, 113, 118, 129, 131, 146, 152, 154, 193, 197, 201, 202, 204, 234, 255, 256, 273, 276, 278, 280, 289, 292, 297, 303, 314, 325, 342], "ζ = 1/2": [35, 35, 51, 51, 78, 78, 101, 101, 105, 105, 115, 115, 130, 130, 151, 151, 172, 172, 195, 195, 202, 202, 244, 244, 263, 263, 279, 279, 284, 284, 296, 296, 309, 309, 335, 335]}}, "density_of_states": {"bin_width_cm-1": 20, "percent_of_modes": [0, 0, 2, 6, 8, 11, 6, 8, 2, 3, 9, 8, 6, 9, 11, 6, 3, 0]}, "mean_frequency_cm-1": 192, "mean_frequency_by_element_cm-1": {"Sr": 106, "Cu": 130, "Sc": 199, "S": 240}, "debye_temperature_of_the_mean_frequency_K": 369, "widest_gap_cm-1": 0, "zero_point_energy_meV_per_atom": 35.8, "vibrational_free_energy_meV_per_atom": {"50 K": 35, "100 K": 32, "200 K": 16, "298 K": -11, "600 K": -136, "1000 K": -361}, "vibrational_entropy_J_per_K_mol_atoms": {"50 K": 2.8, "100 K": 9.5, "200 K": 21.9, "298 K": 30.7, "600 K": 47.4, "1000 K": 59.9}, "isochoric_heat_capacity_J_per_K_mol_atoms": {"50 K": 5.9, "100 K": 14.0, "200 K": 20.9, "298 K": 23.0, "600 K": 24.4, "1000 K": 24.8}, "isochoric_specific_heat_at_298_K_J_per_g_K": 0.472, "mean_on_site_force_constant_N_per_m": {"Sr": 69, "Cu": 79, "Sc": 116, "S": 117}, "rms_displacement_along_one_axis_at_298_K_Å": {"Sr": 0.109, "Cu": 0.104, "Sc": 0.086, "S": 0.086}, "rms_displacement_along_one_axis_at_0_K_Å": {"Sr": 0.046, "Cu": 0.049, "Sc": 0.047, "S": 0.05}, "rms_displacement_by_axis_at_298_K_Å": {"Sr": {"a": 0.082, "b": 0.095, "c": 0.14}, "Cu": {"a": 0.107, "b": 0.105, "c": 0.101}, "Sc": {"a": 0.082, "b": 0.093, "c": 0.083}, "S": {"a": 0.083, "b": 0.088, "c": 0.088}}}, "structure": {"cell": {"a": 3.827, "b": 12.907, "c": 9.745}, "sites": [["Sr", "4c", 0, 0.2522, 0.25], ["Cu", "4c", 0, 0.5292, 0.25], ["Sc", "4a", 0, 0, 0], ["S", "4c", 0, 0.9276, 0.25], ["S", "8f", 0, 0.3679, 0.5587]], "relaxed_in": "r²SCAN", "starting_structure": "a calculated one from the Open Quantum Materials Database"}, "ground_state": {"method": "r²SCAN", "program": "dft", "energy_above_hull_meV_per_atom": 0, "magnetic_order": "none"}, "notes_on_the_results": {"notes": ["The zone's boundary is listed only where a wave doubles the cell. The softest mode there has 32% of its kinetic energy on Sr, 32% on S, 19% on Sc and 17% on Cu, and moves the atoms mostly along c.", "The spectrum has no gap wider than 6 cm⁻¹.", "The remaining notes are on the crystal's structure and ground state.", "The crystal's relaxation began in space group Pnma with 24 atoms in the primitive cell, and ended within 0.03 Å of the higher symmetry of space group Cmcm."]}, "run_times": {"this_property": ["r²SCAN single point, 15 runs (12 atoms, 96 k-points): 19 s to 1.8 min each on 4 vCPUs (Intel Xeon), summing to 16 min.", "r²SCAN single point, 40 runs (24 atoms, 48 k-points): 15 to 48 s each on 16 vCPUs, summing to 21 min.", "r²SCAN DFPT permittivity and Born charges with their ground state (12 atoms, 96 k-points, further k-points of its own for the field's response): 49 s on 16 vCPUs (Intel Xeon).", "phonopy, phonon spectrum and thermal properties from given force constants (12 atoms): 3 s on 4 vCPUs (AMD EPYC).", "phonopy, phonon density of states from given force constants (12 atoms): 2 s on 4 vCPUs (AMD EPYC).", "phonopy, phonon dispersion from given force constants (12 atoms): 2 s on 4 vCPUs (AMD EPYC).", "Together these used 6.9 vCPU-hours."]}}